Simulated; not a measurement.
{"reaction": "Ga(NMe2)(OiPr)2 → Ga(NMe2)(OiPr) + OiPr", "what": "Loss of OiPr from (dimethylamido)diisopropoxogallium as a radical, in the gas", "ligands": {"NMe2": "dimethylamido", "OiPr": "isopropoxo"}, "about": "Each species is calculated as one uncharged molecule in vacuum, in its lowest form found, whatever its form in a real solid, liquid or vapour. Molecules are chosen to fill series, and some have never been made.", "series": ["Loss of OiPr from M(NMe2)(OiPr)2 as a radical, in the gas", "Loss of X from Ga(NMe2)X2 as a radical, in the gas", "Loss of OiPr from Ga(OiPr)2Z as a radical, in the gas", "Loss of OiPr from Ga(OiPr)ₙ(NMe2)₃₋ₙ as a radical, in the gas"], "method": {"program": "The DFT code, in Gaussian basis sets, with all electrons and scalar relativity (X2C).", "structures": "Shapes, conformers and spins were searched with the learned potential OrbMol-v2. The lowest few of each spin were then relaxed in PBE0-D3(BJ), which also gave the harmonic vibrations. That used x2c-TZVPPall on C and H, and the energies' basis on other atoms.", "energies": "Single points on those structures, each with a search for lower electronic states, in x2c-TZVPPall (quadruple zeta from K on) with added diffuse functions, and with no counterpoise correction. Open shells are unrestricted, and so is a singlet where that lowers it. Each species has the spin that is lowest in ωB97M-V, which is the main method. ωB97M(2) is a double hybrid.", "CCSD(T)": "On restricted Hartree–Fock orbitals, in x2c-TZVPPall, plus MP2's change on going to x2c-QZVPPall with added diffuse functions. Hf to Hg instead have cc-pwCVTZ-PP and cc-pwCVQZ-PP, with core potentials. The valence is correlated, with any shells just under it, and the rest is frozen. It isn't extrapolated to a complete basis.", "thermal_terms": "An ideal gas at 1 bar, of rigid rotors with PBE0-D3(BJ)'s unscaled harmonic vibrations. The entropy of modes under about 100 cm⁻¹ is damped by Grimme's formula. Only one conformer counts, so entropies and free energies of floppy molecules are rough. All the methods share these terms, and the spin–orbit shift.", "charges_and_bond_orders": "Intrinsic charges and spin populations come from the DFT code's own form of intrinsic atomic orbitals, and bond orders are Wiberg–Mayer indices in similar orbitals.", "spin_orbit_coupling": "Only degenerate radicals' first-order lowering is counted, from their PBE0 orbitals, or for a free atom from the DFT code's built-in PBE atom."}, "check_against_measurements": "This reaction counts as unchecked, as the check had too few cases like it. On 36 measured main-group bond enthalpies (nearly all to H, halogens or alkyls, and none of them to Ga or In), ωB97M-V is off by a mean of 10 kJ/mol (3.1%), and passes the marks that were set beforehand.", "check_of_the_search": "Of 139 random reactions that were searched again, with 2.5 times the effort and other random starts, 0 of 263 species and 2 of 32 saddles came out over 4 kJ/mol lower. The largest fall in a barrier was 41 kJ/mol (13%). The reaction enthalpies moved by a mean of 0.1 kJ/mol (0.04%). That leaves out 1 whose repeat hadn't ended.", "products_less_reactants": {"enthalpy_at_298_K_kJ_per_mol": {"ωB97M-V": 375.2, "PBE0-D3(BJ)": 356.3, "r²SCAN-D4": 348.8, "ωB97M(2)": 383.4, "CCSD(T)": 390.9}, "agreement": "The 5 values agree on its sign. They span 42 kJ/mol, or 11% of ωB97M-V's.", "its_parts_kJ_per_mol": {"ωB97M-V electronic energy": 387.2, "spin–orbit shift": 0.0, "PBE0-D3(BJ) zero-point energy": -13.0, "heating to 298 K": 1.0}, "PBE0-D3(BJ)_entropy_at_298_K_J_per_mol_K": 195, "ωB97M-V_Gibbs_energy_at_1_bar_kJ_per_mol": {"298 K": 317, "500 K": 276, "700 K": 235}, "D3(BJ)_dispersion's_part_of_PBE0's_value_kJ_per_mol": 15.0}, "the_broken_bond_in_PBE0-D3(BJ)": {"ligand": "OiPr", "distances_Å": {"Ga–O": 1.778}, "bond_order": 0.81, "relaxed_force_constant_N_per_m": 353, "ligand's_intrinsic_charge_e": -0.42, "ligand's_Bader_charge_e": -0.64, "electronic_energy_to_part_the_unrelaxed_fragments_kJ_per_mol": 376, "their_relaxation_afterwards_kJ_per_mol": {"the rest": -3, "the ligand": -5}}, "ceilings_on_the_rate": {"method": "A rough ceiling, as no path was searched: the equilibrium constant, times the rate at which the two products would rejoin if every collision of hard spheres 5 Å across did so, and at most kT/h. A barrier to rejoining, a change of spin or the need to line up makes the real rate lower, perhaps by powers of ten. It's the forward rate alone, in the high-pressure limit, so a small molecule at a reactor's pressure can be far slower, and a surface far faster. The rates aren't checked against measurements, and an error of 10 kJ/mol changes one 8-fold at 300 °C. The methods share their entropies, whose error can be tenfold too, and isn't in the spread.", "200 °C": {"log10_of_the_rate_per_s": {"ωB97M-V": -21.3, "PBE0-D3(BJ)": -19.2, "r²SCAN-D4": -18.4, "ωB97M(2)": -22.2, "CCSD(T)": -23.0}, "spread_across_methods_in_powers_of_ten": 4.6, "in_ωB97M-V": {"set_by": "the products' parting", "ΔH_kJ_per_mol": 374, "log10_of_the_prefactor_of_exp(−ΔH/RT)_per_s": 20.0}}, "300 °C": {"log10_of_the_rate_per_s": {"ωB97M-V": -14.1, "PBE0-D3(BJ)": -12.3, "r²SCAN-D4": -11.7, "ωB97M(2)": -14.8, "CCSD(T)": -15.5}, "spread_across_methods_in_powers_of_ten": 3.8, "in_ωB97M-V": {"set_by": "the products' parting", "ΔH_kJ_per_mol": 373, "log10_of_the_prefactor_of_exp(−ΔH/RT)_per_s": 19.9}}, "400 °C": {"log10_of_the_rate_per_s": {"ωB97M-V": -9.0, "PBE0-D3(BJ)": -7.5, "r²SCAN-D4": -6.9, "ωB97M(2)": -9.6, "CCSD(T)": -10.2}, "spread_across_methods_in_powers_of_ten": 3.3, "in_ωB97M-V": {"set_by": "the products' parting", "ΔH_kJ_per_mol": 372, "log10_of_the_prefactor_of_exp(−ΔH/RT)_per_s": 19.9}}}, "species": [{"species": "Ga(NMe2)(OiPr)2", "name": "(dimethylamido)diisopropoxogallium", "formula": "C8H20GaNO2", "spin": "singlet", "starts_relaxed": {"by the learned potential": 48, "by DFT, until clearly higher": 2}, "in_PBE0-D3(BJ)": {"bonds_to_the_centre": [{"ligand": "NMe2", "count": 1, "distances_Å": {"Ga–N": 1.799}, "bond_order": 0.96, "relaxed_force_constant_N_per_m": 389, "ligand's_intrinsic_charge_e": -0.28}, {"ligand": "OiPr", "count": 2, "distances_Å": {"Ga–O": 1.772}, "bond_order": 0.86, "relaxed_force_constant_N_per_m": 368, "ligand's_intrinsic_charge_e": -0.4}], "angles_degrees": {"N–Ga–O": [115, 127], "O–Ga–O": [118]}, "centre's_charge_e": {"intrinsic": 1.1, "Bader": 1.79}, "dipole_moment_D": 1.47, "highest_filled_level_eV": -6.27, "orbital_gap_eV": 5.88, "zero_point_energy_kJ_per_mol": 731.2, "entropy_at_298_K_J_per_mol_K": 555, "strongest_harmonic_infrared_bands_[cm⁻¹,km/mol]": [[1010, 161], [1021, 163], [1164, 185], [2978, 280], [3011, 136]], "atoms_Å": "Ga 0.000 0.000 0.000; C 0.871 0.595 -2.687; N 0.563 1.040 -1.356; C 0.777 2.452 -1.155; H 1.921 0.798 -2.945; H 0.250 1.105 -3.437; H 0.708 -0.477 -2.796; H 0.149 3.051 -1.829; H 1.822 2.730 -1.349; H 0.539 2.735 -0.129; C -2.044 -0.275 2.605; C -0.618 0.224 2.744; C 0.328 -0.877 3.186; O -0.170 0.839 1.551; H -2.419 -0.657 3.557; H -2.090 -1.087 1.873; H -2.699 0.533 2.277; H -0.601 1.020 3.499; H 1.345 -0.491 3.273; H 0.322 -1.695 2.460; H 0.031 -1.282 4.156; C -1.787 -1.966 -1.987; C -0.586 -2.495 -1.225; C -0.780 -3.938 -0.807; O -0.353 -1.742 -0.052; H -1.966 -2.546 -2.895; H -1.640 -0.923 -2.282; H -2.679 -2.022 -1.359; H 0.297 -2.446 -1.880; H 0.090 -4.292 -0.253; H -1.655 -4.023 -0.160; H -0.925 -4.581 -1.677"}}, {"species": "Ga(NMe2)(OiPr)", "name": "(dimethylamido)(isopropoxo)gallium", "formula": "C5H13GaNO", "spin": "doublet", "⟨S²⟩_in_ωB97M-V": 0.753, "starts_relaxed": {"by the learned potential": 36, "by DFT, until clearly higher": 2}, "in_PBE0-D3(BJ)": {"bonds_to_the_centre": [{"ligand": "NMe2", "count": 1, "distances_Å": {"Ga–N": 1.825}, "bond_order": 1.03, "relaxed_force_constant_N_per_m": 338, "ligand's_intrinsic_charge_e": -0.27}, {"ligand": "OiPr", "count": 1, "distances_Å": {"Ga–O": 1.804}, "bond_order": 0.9, "relaxed_force_constant_N_per_m": 293, "ligand's_intrinsic_charge_e": -0.38}], "angles_degrees": {"N–Ga–O": [111]}, "centre's_charge_e": {"intrinsic": 0.65, "Bader": 1.12}, "centre's_intrinsic_spin_population": 0.74, "dipole_moment_D": 0.72, "highest_filled_level_eV": -5.89, "orbital_gap_eV": 3.11, "zero_point_energy_kJ_per_mol": 470.2, "entropy_at_298_K_J_per_mol_K": 450, "strongest_harmonic_infrared_bands_[cm⁻¹,km/mol]": [[1004, 216], [1198, 127], [2975, 250], [3007, 95], [3111, 76]], "atoms_Å": "Ga 0.000 0.000 0.000; C 1.145 2.313 -1.239; N -0.055 1.599 -0.878; C -1.269 2.262 -1.266; H 1.210 2.459 -2.326; H 1.174 3.308 -0.772; H 2.030 1.762 -0.919; H -1.320 2.407 -2.354; H -1.356 3.254 -0.801; H -2.143 1.678 -0.968; C 1.647 -2.938 0.234; C 2.100 -1.695 0.977; C 1.637 -1.699 2.422; O 1.699 -0.522 0.311; H 1.980 -2.905 -0.804; H 0.554 -3.006 0.244; H 2.046 -3.843 0.698; H 3.198 -1.672 0.969; H 1.962 -0.790 2.929; H 2.035 -2.560 2.963; H 0.544 -1.748 2.467"}}, {"species": "OiPr", "name": "isopropoxyl radical", "formula": "C3H7O", "smiles": "CC(C)[O]", "spin": "doublet", "⟨S²⟩_in_ωB97M-V": 0.754}], "run_times": ["search over shapes, conformers and spins, with the learned potential OrbMol-v2, 3 runs (11 to 32 atoms): 14 to 341 s each on 4 vCPUs (AMD EPYC, Intel Xeon).", "PBE0-D3(BJ) relaxations and vibrations, in the DFT code (32 atoms): 243 s on 16 vCPUs (AMD EPYC).", "single points in four functionals, with PBE0's charges and bond orders, in the DFT code (32 atoms): 167 s on 16 vCPUs (AMD EPYC).", "PBE0-D3(BJ) relaxations and vibrations, in the DFT code (21 atoms): 348 s on 8 vCPUs (AMD EPYC).", "single points in four functionals, with PBE0's charges and bond orders, in the DFT code (21 atoms): 110 s on 8 vCPUs (AMD EPYC).", "PBE0-D3(BJ) relaxations and vibrations, in the DFT code (11 atoms): 35 s on 4 vCPUs (AMD EPYC).", "single points in four functionals, with PBE0's charges and bond orders, in the DFT code (11 atoms): 49 s on 4 vCPUs (AMD EPYC).", "CCSD(T) in a triple-zeta basis, and MP2 in a quadruple-zeta one, in the DFT code, 2 runs (21 to 32 atoms): 48 to 50 s each on one H200.", "CCSD(T) in a triple-zeta basis, and MP2 in a quadruple-zeta one, in the DFT code (11 atoms): 95 s on 8 vCPUs (AMD EPYC).", "PBE0-D3(BJ) single points of the two unrelaxed fragments, in the DFT code (21 atoms): 9 s on 8 vCPUs (AMD EPYC)."]}